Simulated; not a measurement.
{"formula": "LaMg2Ag4", "space_group": "I4/mmm", "property": "relaxed structure and formation energy", "method": {"name": "r²SCAN", "program": "dft", "known_error": "On alloys and other crystals with few anions or none in our tests, it missed measured formation enthalpies by 0.05 eV per atom and volumes by 1.5% on average. Its competing phases and elements may have used one too. Put on one zero, their energies agreed within 0.13 meV per atom in nine of ten, but about one magnetic run in fifty ended in another state."}, "notes": ["A learned potential took the relaxation's first steps, and DFT finished it. No distortion of lower symmetry was looked for, except any that an order of spins or orbitals brings, so the crystal may be unstable against one.", "The hull is built from a list of measured and predicted phases of these elements, in the same method. Most of those were relaxed by a learned potential and then loosely by DFT, which in a few left the potential's cell as it was.", "In our tests the cohesive energies of 22 transition metals missed by 0.4 eV per atom on average, and a compound carries its elements' errors in proportion.", "The states at the Fermi level are averaged over about 0.1 eV.", "The formation energy is relative to double hcp La, hcp Mg and fcc Ag.", "Our list of phases has no other structure of this formula, so none was compared."], "structure": {"cell": {"a": 7.179, "c": 5.658}, "sites": [["La", "2a", 0, 0, 0], ["Mg", "4d", 0, 0.5, 0.25], ["Ag", "8h", 0.3063, 0.3063, 0]], "relaxed_in": "r²SCAN", "before_relaxation": {"source": "a calculated one from the Open Quantum Materials Database", "space_group": "I4/mmm", "cell": {"a": 7.203, "c": 5.655}, "sites": [["La", "2a", 0, 0, 0], ["Mg", "4d", 0, 0.5, 0.25], ["Ag", "8h", 0.3053, 0.3053, 0]]}}, "values": {"formation_energy_eV_per_atom": -0.273, "energy_above_hull_meV_per_atom": 0, "cohesive_energy_eV_per_atom": 2.96, "band_gap_eV": 0.0, "states_at_fermi_level_per_eV_per_atom": 0.55, "unenhanced_sommerfeld_coefficient_mJ_per_K2_per_mol_of_atoms": 1.29, "density_g_per_cm3": 7.05, "volume_Å3_per_atom": 20.83, "magnetic_order": "none", "dimensions_of_bonding": 3, "is_polar": false, "nearest_neighbours_Å": {"Ag–Ag": 2.78, "Mg–Mg": 2.83, "La–Ag": 3.11}, "neighbours": {"La": "12 Ag (4 at 3.11 and 8 at 3.45 Å)", "Mg": "2 Mg at 2.83 Å and 8 Ag at 2.96 Å", "Ag": "4 Ag (2 at 2.78 and 2 at 3.05 Å), 4 Mg at 2.96 Å and 3 La (1 at 3.11 and 2 at 3.45 Å)"}, "shortest_distances_of_other_pairs_Å": {"La–Mg": 3.86}, "lowest_mixture_of_other_formulas": [{"formula": "La4Mg3Ag10", "space_group": "Cmce", "share_of_atoms": 0.486, "formation_energy_eV_per_atom": -0.288, "structure_is_from": "the Materials Project"}, {"formula": "MgAg", "space_group": "Pm-3m", "share_of_atoms": 0.314, "formation_energy_eV_per_atom": -0.211, "structure_is_from": "the Materials Project"}, {"formula": "La2Mg3Ag9", "space_group": "C222", "share_of_atoms": 0.2, "formation_energy_eV_per_atom": -0.259, "structure_is_from": "the Materials Project"}], "energy_above_that_mixture_meV_per_atom": -15}, "notes_on_the_results": {"notes": ["The relaxed crystal is itself among the listed phases, one from OQMD.", "No lower state came from starting with parallel or opposed spins."]}, "run_times": {"relaxation_and_ground_state": ["The learned potential PET-MAD, first guess at the structure, which DFT may not use (7 atoms): 13 s on 4 vCPUs (AMD EPYC).", "r²SCAN single point, 8 runs: from 9 s (7 atoms, 4×4×4 k-mesh, spin-polarised) to 43 s (14 atoms, 108 k-points, spin-polarised, light settings) on 4 vCPUs (AMD EPYC), summing to 2.0 min.", "r²SCAN single point (14 atoms, 108 k-points, spin-polarised, light settings): 12 s on 16 vCPUs (AMD EPYC).", "r²SCAN relaxation (7 atoms, 256 k-points, 5 steps): 15 s on 4 vCPUs (AMD EPYC).", "r²SCAN relaxation (7 atoms, 9×9×9 k-mesh, 4 steps): 12 s on 16 vCPUs (AMD EPYC).", "r²SCAN single point with band energies (7 atoms, 7×7×7 k-mesh, bands at 150 k-points): 21 s on 4 vCPUs (AMD EPYC).", "Together these used 18 vCPU-minutes."]}}